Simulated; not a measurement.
{"formula": "InAl7N8", "space_group": "Cm", "property": "point defect", "of": {"defect": "N on In's site"}, "method": {"name": "DD-RSH-CAM supercell at one k-point, with the atoms relaxed from where r²SCAN left them after a search in PBEsol, and corrected for its size, with r²SCAN's changes of energy in a larger supercell of 128 atoms", "program": "VASP 6.6.1, with our DFT code for the band gap and the permittivities, and pydefect 0.10.1 for the correction", "known_error": "This sort of defect wasn't checked systematically, but donors' levels deeper than 0.1 eV were 0.4 eV from measured ones on average, and anion vacancies' 0.2 eV; those tests had no larger supercell and no relaxation in the hybrid."}, "notes": ["Charges from +2 to −2 were calculated, in a supercell of 64 atoms whose images lie 9.8 Å apart. There, at one mean-value k-point, away from Γ, VASP relaxed 21 defect structures with PBEsol, and then, with r²SCAN, the best at each charge that the defect held. A relaxation stops, often at its first step in the second functional, once it is predicted to gain under 4 meV more in the first or 8 meV in the second, and that gain is counted. One that runs out of steps may have up to 50 meV left. The size correction (after Kumagai and Oba) uses a static permittivity of 8.2 to 9.5 by axis.", "Only the nearest neighbours are listed, so longer bonds may be left out.", "The remaining notes are on the crystal's structure and ground state.", "The gap in r²SCAN is typically 20 to 30% too narrow, by our tests."], "caution": "Some of these results are doubtful; see the notes after them.", "values": {"host_band_gap_eV": 5.28, "stable_charges": null, "transition_levels": [{"charges": "+2/+1", "above_valence_band_eV": 1.66, "below_conduction_band_eV": 3.62}, {"charges": "+1/0", "above_valence_band_eV": 2.98, "below_conduction_band_eV": 2.3}, {"charges": "0/-1", "above_valence_band_eV": null, "below_conduction_band_eV": null}, {"charges": "-1/-2", "above_valence_band_eV": null, "below_conduction_band_eV": null}], "capture_of_a_carrier": {"charge_before": 0, "captures": "hole", "zero_phonon_line_eV": 2.98, "relaxation_energy_eV": 1.15, "mean_phonon_energy_meV": 67, "huang_rhys_factor": 17.1, "classical_barrier_to_nonradiative_capture_eV": 0.73, "emission_peak_if_radiative_eV": 1.83, "emission_width_at_300_K_eV": 0.71}}, "structure": {"cell": {"a": 10.17, "b": 6.314, "c": 7.463, "beta": 132.77}, "sites": [["In", "2a", 0, 0, 0], ["Al", "2a", 0.0872, 0, 0.6678], ["Al", "2a", 0.5007, 0, 0.0077], ["Al", "2a", 0.5767, 0, 0.6676], ["Al", "4b", 0.2497, 0.2528, 0.5039], ["Al", "4b", 0.3372, 0.2498, 0.1753], ["N", "2a", 0.2086, 0, 0.0022], ["N", "2a", 0.277, 0, 0.6696], ["N", "2a", 0.6919, 0, 0.0059], ["N", "2a", 0.7505, 0, 0.6437], ["N", "4b", 0.0273, 0.2674, 0.1858], ["N", "4b", 0.4389, 0.2528, 0.5055]], "relaxed_in": "r²SCAN", "starting_structure": "an ordered model of a disordered alloy, made by putting other elements into a structure from the Materials Project or the Crystallography Open Database and relaxing it with the learned potential PET-OMat"}, "ground_state": {"method": "r²SCAN", "program": "our DFT code", "energy_above_hull_meV_per_atom": 46, "magnetic_order": "none"}, "notes_on_the_results": {"notes": ["VASP then relaxed the perfect cell and five of the defect's structures in DD-RSH-CAM, on the same lattice. The perfect cell's atoms moved by up to 0.01 Å, which gained 0.01 eV, and the defect's structures were given the same moves beforehand. The valence-band top is the perfect cell's highest level, moved by r²SCAN's step from its k-point to the true top. The gap of 5.28 eV is DD-RSH-CAM's by our DFT code on r²SCAN's structure, plus the 0.02 eV by which relaxing widened it at the cell's k-point. DD-RSH-CAM's share of exact exchange falls from 100% at short range to 22% at long range, which is the inverse of the crystal's electronic permittivity, and is half way between at 0.3 Å.", "The study in r²SCAN has these doubts. A separate search, for the crystal's doping limits, found this defect lower in the first supercell, with a formation energy at the valence-band top of 16.67 eV at a charge of −3 and 22.00 eV at −4. So which charges are stable isn't settled, nor is any level or energy that this undercuts. The hybrid started only from its structures, so a level beside a charge of −1, −2, −3 and −4 isn't settled here either.", "With r²SCAN, VASP also relaxed the states that are stable or nearly so in a larger supercell, of 128 atoms whose images lie 12.0 Å apart, and corrected them likewise. That changed their energies by +0.16 eV at +2, +0.12 eV at +1, +0.20 eV at 0, −0.01 eV at −1 and −0.13 eV at −2. DD-RSH-CAM wasn't run in that cell, and its energies at those charges are given the same changes. A still larger cell might move a level by up to as much again, either way.", "As the Fermi level rises through the gap, the defect's charge seems to go from +2 to +1, then 0, then −1, then −2. (+2/+1) lies 1.66 eV above the valence-band top and 3.62 eV below the conduction-band bottom. (+1/0) lies 2.98 eV above the valence-band top and 2.30 eV below the conduction-band bottom. (0/−1) isn't settled, and came out 3.06 eV above the valence-band top and 2.22 eV below the conduction-band bottom. (−1/−2) isn't settled, and came out 4.48 eV above the valence-band top and 0.80 eV below the conduction-band bottom.", "Counting from the valence-band top, the study from r²SCAN's energies, in HSE06's gap of 4.5 eV, has (+2/+1) at 1.22 eV; (+1/0) at 2.43 eV; (0/−1) at 2.61 eV; (−1/−2) at 3.76 eV. That puts (+2/+1) 3.31 eV, (+1/0) 2.10 eV, (0/−1) 1.92 eV and (−1/−2) 0.77 eV below HSE06's conduction-band bottom. Not all of that study's levels are settled.", "At a charge of +2, it has 4 N at 1.53 to 1.56 Å, where In had 4 N at 2.08 to 2.11 Å. At a charge of +1, with one unpaired electron and 71% of the atoms' spin on one N, it has 3 N at 1.44 Å, where In had 4 N at 2.08 to 2.11 Å, and lies 0.5 Å off the site. At a charge of 0, it has 3 N at 1.53 to 1.56 Å, where In had 4 N at 2.08 to 2.11 Å, and lies 0.3 Å off the site. At a charge of −1, with one unpaired electron and 76% of the atoms' spin on one N, it has 2 N at 1.43 Å, where In had 4 N at 2.08 to 2.11 Å, and lies 1.0 Å off the site. At a charge of −2, it has 2 N at 1.56 Å, where In had 4 N at 2.08 to 2.11 Å, and lies 1.1 Å off the site.", "The defect's own relaxation in DD-RSH-CAM gained 0.00 eV at +2, 0.10 eV at +1, 0.01 eV at 0, 0.09 eV at −1 and 0.01 eV at −2.", "At a charge of 0 the defect can capture a hole from the valence-band top, which frees 2.98 eV. The atoms then move, by 1.8 amu^½ Å in mass-weighted distance, and give 1.15 eV to phonons, so the emission peaks at 1.83 eV. Of that relaxation, 0.23 eV is the correction for the cell's size, mostly for the ions' polarisation beyond it. The motion and its forces are only those within the cell. By the forces that set off that motion, the phonons' mean energy is 67 meV, and so the Huang–Rhys factor is 17. That makes the band 0.65 eV wide at half its height in the cold, and 0.71 eV at 300 K. The two states' parabolas cross 0.73 eV up, which is the classical barrier to capture without light. Any error in DD-RSH-CAM's gap passes into these energies. Stiff modes rule the phonons' mean energy, so the Huang–Rhys factor is a lower bound. This hybrid's light wasn't checked against measurement."]}, "run_times": {"this_property": ["Our DFT code, r²SCAN DFPT permittivity and Born charges with their ground state (16 atoms, 63 k-points, 63-point k-mesh for the density and further k-points of its own for the field's response): 12 s on 16 vCPUs (AMD EPYC).", "Our DFT code, RPA@r²SCAN dielectric matrix at one q-point with its ground state (16 atoms, 4 k-points, 734 empty bands, 150 eV screening cutoff): 17 s on 16 vCPUs (AMD EPYC).", "Our DFT code, DD-RSH-CAM single point (16 atoms, 32 k-points): 27 s on 16 vCPUs (AMD EPYC).", "Our DFT code, r²SCAN single point (16 atoms, 63 k-points): 10 s on 4 vCPUs (AMD EPYC).", "Our DFT code, HSE06 single point (16 atoms, 32 k-points): 27 s on 16 vCPUs (AMD EPYC).", "Our DFT code, r²SCAN single point with band energies (16 atoms, 108 k-points, bands at 4 k-points): 10 s on 4 vCPUs (AMD EPYC).", "Our DFT code, r²SCAN DFPT Γ-point phonons, permittivity and Born charges with their ground state (16 atoms, 63 k-points, 63-point k-mesh for the density and further k-points of its own for the field's response): 34 s on 16 vCPUs (Intel Xeon).", "pydefect, finite-size charge corrections, 28 runs: 2 to 3 s each on 4 vCPUs, summing to 63 s.", "Its runs, timed or not, include those on the perfect crystal, and the semilocal search for the defect's structures."]}}